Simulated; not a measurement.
{"formula": "Zr4AgAu3", "space_group": "P4mm", "property": "electric field gradients and quadrupole couplings", "method": {"name": "r²SCAN", "program": "dft", "known_error": "These runs use's own PAW data, which differ from the ground state's."}, "notes": ["The gradients are for atoms at rest. Vzz is the tensor's principal value of largest size. A coupling is the size of eQVzz/h, for the isotope's tabulated quadrupole moment Q (Stone, IAEA, INDC(NDS)-0833, 2021). A site's number counts its element's sites in the structure's order.", "Spin–orbit coupling is left out, which can move the gradients at and beside Au. In our tests it moved some heavy elements' by next to nothing, and Bi's in Bi₂Se₃ by over half."], "caution": "Some of these results are doubtful; see the notes after them.", "structure": {"cell": {"a": 4.985, "c": 6.411}, "sites": [["Zr", "1a", 0, 0, 0], ["Zr", "1b", 0.5, 0.5, 0.0078], ["Zr", "2c", 0.5, 0, 0.7055], ["Ag", "1a", 0, 0, 0.4687], ["Au", "1b", 0.5, 0.5, 0.4819], ["Au", "2c", 0.5, 0, 0.2289]], "relaxed_in": "r²SCAN", "starting_structure": "a calculated one from the Open Quantum Materials Database"}, "values": {"sites": {"Zr1": {"Vzz_1e21_V_per_m2": 5.37, "asymmetry": 0.0, "isotope": "91Zr", "quadrupole_coupling_size_MHz": 22.9, "highest_NQR_line_MHz": 6.86}, "Zr2": {"Vzz_1e21_V_per_m2": 4.74, "asymmetry": 0.0, "isotope": "91Zr", "quadrupole_coupling_size_MHz": 20.2, "highest_NQR_line_MHz": 6.05}, "Zr3": {"Vzz_1e21_V_per_m2": 4.48, "asymmetry": 0.73, "isotope": "91Zr", "quadrupole_coupling_size_MHz": 19.1, "highest_NQR_line_MHz": 5.27}, "Ag": {"Vzz_1e21_V_per_m2": -5.19, "asymmetry": 0.0}, "Au1": {"Vzz_1e21_V_per_m2": -15.1, "asymmetry": 0.0, "Vzz_axis": "along c (towards a neighbouring Zr)", "isotope": "197Au", "quadrupole_coupling_size_MHz": 199, "highest_NQR_line_MHz": 99.7}, "Au2": {"Vzz_1e21_V_per_m2": -17.7, "asymmetry": 0.21, "Vzz_axis": "along c (towards a neighbouring Zr)", "isotope": "197Au", "quadrupole_coupling_size_MHz": 234, "highest_NQR_line_MHz": 118}}}, "ground_state": {"method": "r²SCAN", "program": "dft", "energy_above_hull_meV_per_atom": 0, "magnetic_order": "none"}, "notes_on_the_results": {"notes": ["By Löwdin's projections in the DFT code, Au1's d orbitals hold 9.57 electrons, and dxy + dx²−y² − (dxz + dyz)/2 − dz² is +0.02, with z along the axis of Vzz; Au2's d orbitals hold 9.58 electrons, and dxy + dx²−y² − (dxz + dyz)/2 − dz² is +0.03, with z along the axis of Vzz. These counts move charge from anions to cations, so they compare only between sites with like neighbours, and to about 0.03 electron. A positive imbalance makes Vzz more positive, but uneven p orbitals, which aren't counted, often outweigh it.", "The gradient at Au1 and Au2 is less sure than the known error says. Those of linear gold(I) were 11 to 38% too small, and those of square-planar gold(III) up to 1.9 mm/s off, most of all where the measured one is near zero.", "At Zr1, Zr2, Zr3 and Ag, a coarser mesh of k-points may change the gradient by up to a quarter, or by 0.04 × 10²¹ V/m² where it is small."]}, "run_times": {"this_property": ["r²SCAN single point with electric field gradients (8 atoms, 2,592 k-points): 3.2 min on 4 vCPUs (Intel Xeon).", "r²SCAN single point with electric field gradients on a coarser k-mesh as a check (8 atoms, 1,134 k-points): 64 s on 4 vCPUs (Intel Xeon).", "r²SCAN single point (8 atoms, 588 k-points): 27 s on 4 vCPUs (AMD EPYC).", "Together these used 19 vCPU-minutes."]}}